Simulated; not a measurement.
{"formula": "C11H15NO4", "space_group": "P2_1", "property": "spin–orbit splittings at the band edges", "method": {"name": "r²SCAN with spin–orbit coupling", "program": "dft", "known_error": "In our tests on 11 semiconductors with no atom heavier than tellurium, r²SCAN's split-off energies were typically 5% under the measured ones (in Carrier and Wei, arXiv:cond-mat/0403409), while its gaps are usually too narrow, and its spin splittings have had only one test against measurement (Sakano et al., arXiv:1205.3005)."}, "notes": ["The bands, and so the gap, were made self-consistent with spin–orbit coupling, with no atom moved.", "Coordinates of k are in the reciprocal axes of the conventional cell.", "The remaining notes are on the crystal's structure and ground state.", "In a crystal of molecules, the gap in r²SCAN+rVV10 was typically 35 to 45% narrower than by G₀W₀ in our tests."], "values": {"r²SCAN_gap_without_the_coupling_eV": 3.67, "r²SCAN_gap_with_the_coupling_eV": 3.67, "valence_top_at": "zone-boundary point k = (0.5, 0, −0.5)", "conduction_bottom_at": "zone-boundary point k = (0.5, 0, 0)", "valence_spin_splitting_meV": 0, "valence_spin_splitting_coefficient_α_eV_Å": "under 0.05", "conduction_spin_splitting_meV": 0, "conduction_spin_splitting_coefficient_α_eV_Å": "under 0.05"}, "structure": {"cell": {"a": 6.641, "b": 7.67, "c": 10.57, "beta": 98.99}, "sites": [["C", "2a", 0.0221, -0.0018, 0.057], ["C", "2a", 0.0624, 0.5959, 0.739], ["C", "2a", 0.108, 0.5, 0.8525], ["C", "2a", 0.1192, 0.195, 0.281], ["C", "2a", 0.2033, 0.0935, 0.0799], ["C", "2a", 0.2015, 0.5928, 0.6408], ["C", "2a", 0.2517, 0.1911, 0.1906], ["C", "2a", 0.2959, 0.6942, 0.2683], ["C", "2a", 0.3083, 0.0529, 0.7269], ["C", "2a", 0.4079, 0.6916, 0.1544], ["C", "2a", 0.4099, 0.0441, 0.6085], ["H", "2a", 0.0159, 0.4221, 0.0299], ["H", "2a", 0.0496, 0.2788, 0.4349], ["H", "2a", 0.2005, 0.5788, 0.2709], ["H", "2a", 0.2029, 0.8112, 0.2683], ["H", "2a", 0.2086, 0.9407, 0.7301], ["H", "2a", 0.2491, 0.4268, 0.8683], ["H", "2a", 0.2173, 0.1728, 0.7259], ["H", "2a", 0.307, 0.0907, 0.0102], ["H", "2a", 0.2997, 0.6784, 0.0662], ["H", "2a", 0.2993, 0.0526, 0.5211], ["H", "2a", 0.3592, 0.6858, 0.4641], ["H", "2a", 0.3909, 0.2665, 0.2074], ["H", "2a", 0.4924, 0.8137, 0.1512], ["H", "2a", 0.4728, 0.3093, 0.6051], ["H", "2a", 0.4996, 0.9253, 0.6076], ["O", "2a", 0.1682, 0.2948, 0.3863], ["O", "2a", 0.1561, 0.6958, 0.5445], ["O", "2a", 0.3536, 0.4952, 0.6552], ["O", "2a", 0.4566, 0.0465, 0.8398], ["N", "2a", 0.4459, 0.6931, 0.3892]], "relaxed_in": "r²SCAN+rVV10", "starting_structure": "a measured one from the Crystallography Open Database"}, "ground_state": {"method": "r²SCAN+rVV10", "program": "dft", "energy_above_hull_meV_per_atom": 163, "magnetic_order": "none"}, "notes_on_the_results": {"notes": ["Without the coupling, neither edge is a threefold level that lies clear of the other bands, so no split-off energy is given.", "Spins at the valence edge: the band's two branches lie within 1 meV of each other. Near the zone-boundary point k = (0.5, 0, −0.5) they have no splitting that is linear in k, or one with a coefficient under 0.05 eV Å.", "Spins at the conduction edge: the band's two branches lie within 1 meV of each other. Near the zone-boundary point k = (0.5, 0, 0) they have no splitting that is linear in k, or one with a coefficient under 0.05 eV Å.", "The remaining notes are on the crystal's structure and ground state.", "Its volume ends 6% smaller than in the measured structure from which it began. The calculation leaves out thermal and zero-point expansion."]}, "run_times": {"this_property": ["r²SCAN single point, 2 runs (62 atoms): 9 s (24 k-points) and 22 s (80 k-points) on 16 vCPUs.", "r²SCAN single point with band energies, 2 runs (62 atoms, 24 k-points): 19 s (bands at 33 k-points) and 22 s (bands at 56 k-points) on 16 vCPUs (AMD EPYC).", "r²SCAN+SOC single point with band energies (62 atoms, 24 k-points, with a search for the band edges over many further k-points): 4.1 min on 16 vCPUs (Intel Xeon).", "Together these used 84 vCPU-minutes."]}}